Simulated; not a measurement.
{"formula": "ThVO4F", "space_group": "C2/m", "property": "electric field gradients and quadrupole couplings", "method": {"name": "r²SCAN", "program": "dft", "known_error": "In our tests on 74 crystals, 83 quadrupole couplings of various elements lay typically 10% from the measured ones, and within 25% four times in five, though small ones can be far off."}, "notes": ["The gradients are for atoms at rest. Vzz is the tensor's principal value of largest size. A coupling is the size of eQVzz/h, for the isotope's tabulated quadrupole moment Q (Stone, IAEA, INDC(NDS)-0833, 2021). A site's number counts its element's sites in the structure's order.", "Spin–orbit coupling is left out, which can move the gradients at and beside Th. In our tests it moved some heavy elements' by next to nothing, and Bi's in Bi₂Se₃ by over half.", "We haven't compared a gradient at Th with measurement, so the known error doesn't cover it.", "The remaining notes are on the crystal's structure and ground state.", "In our tests on thirteen oxides of pentavalent V, the gap in r²SCAN was from 13% narrower than the measured one to 30% wider, and more often wider."], "structure": {"cell": {"a": 9.615, "b": 7.318, "c": 6.861, "beta": 107.17}, "sites": [["Th", "4i", 0.2176, 0, 0.1191], ["V", "4i", 0.3498, 0, 0.7196], ["O", "4i", 0.2587, 0, 0.4704], ["O", "4i", 0.4696, 0, 0.2428], ["O", "8j", 0.2003, 0.3197, 0.1498], ["F", "4i", 0.0155, 0, 0.8261]], "relaxed_in": "r²SCAN", "starting_structure": "a calculated one from the Alexandria database"}, "values": {"sites": {"Th": {"Vzz_1e21_V_per_m2": -11.1, "asymmetry": 0.3, "isotope": "229Th", "quadrupole_coupling_size_MHz": 833, "highest_NQR_line_MHz": 246}, "V": {"Vzz_1e21_V_per_m2": 5.09, "asymmetry": 0.35, "Vzz_axis": "along b", "isotope": "51V", "quadrupole_coupling_size_MHz": 6.4, "highest_NQR_line_MHz": 1.35}, "O1": {"Vzz_1e21_V_per_m2": -2.61, "asymmetry": 0.68, "isotope": "17O", "quadrupole_coupling_size_MHz": 1.61, "highest_NQR_line_MHz": 0.45}, "O2": {"Vzz_1e21_V_per_m2": -2.54, "asymmetry": 0.74, "isotope": "17O", "quadrupole_coupling_size_MHz": 1.57, "highest_NQR_line_MHz": 0.434}, "O3": {"Vzz_1e21_V_per_m2": -3.02, "asymmetry": 0.64, "isotope": "17O", "quadrupole_coupling_size_MHz": 1.87, "highest_NQR_line_MHz": 0.524}, "F": {"Vzz_1e21_V_per_m2": 3.08, "asymmetry": 0.57}}}, "ground_state": {"method": "r²SCAN", "program": "dft", "energy_above_hull_meV_per_atom": 0, "magnetic_order": "none"}, "notes_on_the_results": {"notes": ["By Löwdin's projections, V's d orbitals hold 3.24 electrons, and dxy + dx²−y² − (dxz + dyz)/2 − dz² is +0.12, with z along the axis of Vzz. These counts move charge from anions to cations, so they compare only between sites with like neighbours, and to about 0.03 electron. A positive imbalance makes Vzz more positive, but uneven p orbitals, which aren't counted, often outweigh it."]}, "run_times": {"this_property": ["r²SCAN single point with electric field gradients (14 atoms, 180 k-points): 29 s on 4 vCPUs (Intel Xeon).", "r²SCAN single point (14 atoms, 180 k-points): 37 s on 4 vCPUs (Intel Xeon).", "Together these used 4.4 vCPU-minutes."]}}